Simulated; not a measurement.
{"formula": "Ba6Sc2Al4O15", "space_group": "P2/c", "property": "point defect", "of": {"defect": "O vacancy", "site": ["O", "4g", 0.3174, 0.1839, 0.6902]}, "method": {"name": "HSE06 supercell at one k-point, with the atoms held where r²SCAN left them after a search in PBEsol, and corrected for its size", "program": "VASP 6.6.1, with our DFT code for the band gap and the permittivities, and pydefect 0.10.1 for the correction", "known_error": "Seven anion vacancies' levels were 0.5 eV from measured ones on average."}, "notes": ["Only the nearest neighbours are listed, so longer bonds may be left out.", "The remaining notes are on the crystal's structure and ground state.", "The gap in r²SCAN is typically 20 to 30% too narrow, by our tests."], "caution": "Some of these results are doubtful; see the notes after them.", "values": {"host_band_gap_eV": 5.37, "stable_charges": [2, 0, -1, -2], "transition_levels": [{"charges": "+2/0", "above_valence_band_eV": 3.52, "below_conduction_band_eV": 1.85}, {"charges": "0/-1", "above_valence_band_eV": 4.96, "below_conduction_band_eV": 0.41}, {"charges": "-1/-2", "above_valence_band_eV": 5.16, "below_conduction_band_eV": 0.21}]}, "structure": {"cell": {"a": 7.756, "b": 5.769, "c": 18.067, "beta": 92.02}, "sites": [["Ba", "2e", 0, 0.2347, 0.25], ["Ba", "2f", 0.5, 0.1926, 0.25], ["Ba", "4g", 0.0276, 0.2475, 0.5884], ["Ba", "4g", 0.4987, 0.2533, 0.5806], ["Sc", "4g", 0.2515, 0.2496, 0.4114], ["Al", "4g", 0.2226, 0.2581, 0.7715], ["Al", "4g", 0.2492, 0.2485, 0.0535], ["O", "2e", 0, 0.7205, 0.25], ["O", "4g", 0.0563, 0.2597, 0.1037], ["O", "4g", 0.2366, 0.0038, 0.4965], ["O", "4g", 0.238, 0.4933, 0.9923], ["O", "4g", 0.2444, 0.023, 0.8347], ["O", "4g", 0.2658, 0.4843, 0.3213], ["O", "4g", 0.3174, 0.1839, 0.6902], ["O", "4g", 0.4674, 0.251, 0.0889]], "relaxed_in": "r²SCAN", "starting_structure": "a guess, made by putting other elements into another crystal's structure, and relaxing or resizing it with learned potentials"}, "ground_state": {"method": "r²SCAN", "program": "our DFT code", "energy_above_hull_meV_per_atom": 0, "magnetic_order": "none"}, "notes_on_the_results": {"notes": ["Charges from +2 to −2 were calculated, in a supercell of 108 atoms whose images lie 9.7 Å apart. There, at one mean-value k-point, away from Γ, VASP relaxed twelve defect structures with PBEsol, and then, with r²SCAN, the best at each charge that the defect held. A relaxation stops, often at its first step in the second functional, once it is predicted to gain under 4 meV more in the first or 8 meV in the second, and that gain is counted. One that runs out of steps may have up to 50 meV left. The size correction (after Kumagai and Oba) uses a static permittivity of 15 to 23 by axis. Of three sites it is on the one that is lowest at a charge of +2, by 0.02 and 0.53 eV in PBEsol. Its other charges were started only there, and on another site its levels may differ. Of the eight sites that O has, only three were calculated.", "VASP then ran HSE06 on five of the defect's structures and on the perfect cell, with the atoms held. Those are the states that were stable in r²SCAN or might become so, and the hybrid hasn't tested any other charge. The valence-band top is the perfect cell's highest level, moved by r²SCAN's step from its k-point to the true top, and the gap of 5.4 eV is HSE06's by our DFT code.", "As the Fermi level rises through the gap, the defect's charge goes from +2 to 0, then −1, then −2. (+2/0) lies 3.52 eV above the valence-band top and 1.85 eV below the conduction-band bottom. It takes more than one electron at once (negative U), and there the charge +1 lies 0.15 eV higher. (0/−1) lies 4.96 eV above the valence-band top and 0.41 eV below the conduction-band bottom. (−1/−2) lies 5.16 eV above the valence-band top and 0.21 eV below the conduction-band bottom.", "Counting from the valence-band top, the study from r²SCAN's energies, in the same gap, has (+2/0) at 3.52 eV; (0/−1) at 4.92 eV; (−1/−2) at 5.16 eV.", "At a charge of +2, one O atom nearby moves 1.8 Å, to lie between two empty sites, and then has 2 Al at 1.86 Å. At a charge of 0, its nearest Al (at first 1.72 Å away) moves about 0.15 Å inwards. At a charge of −1, with one unpaired electron and 54% of the atoms' spin on four Ba, its nearest Al (at first 1.72 Å away) moves about 0.2 Å inwards. At a charge of −2, its nearest Al (at first 1.72 Å away) moves about 0.2 Å inwards.", "That near the conduction-band bottom, and at so high a charge, (−1/−2) may not lie in the gap at all, given the error of the correction for the cell's size.", "The charge −1 is stable by only 0.10 eV, which is within this method's error, so it may not be stable at all. In the study in r²SCAN, the last electron at a charge of −1 and −2 is bound hardly more deeply, if at all, than one that traps itself in the perfect crystal, which gains perhaps 0.38 eV with its self-interaction avoided. So it may belong or pass to the host, and those charges may not be stable. HSE06 often makes so wide a gap too narrow, by a few tenths of an eV or, in the widest, by over 2 eV, so levels may lie further from one edge or both than is given, and one just inside the true gap may be missed."]}, "run_times": {"this_property": ["Our DFT code, r²SCAN single point (54 atoms, 12 k-points): 7 s on 16 vCPUs (AMD EPYC).", "Our DFT code, HSE06 single point with band energies (54 atoms, 8 k-points, bands at 1 k-point): 4.2 min on 32 vCPUs (Intel Xeon).", "Our DFT code, r²SCAN single point with band energies (54 atoms, 30 k-points, bands at 4 k-points): 17 s on 16 vCPUs (Intel Xeon).", "Our DFT code, r²SCAN DFPT Γ-point phonons, permittivity and Born charges with their ground state (54 atoms, 12 k-points, further k-points of its own for the field's response): 2.6 min on 16 vCPUs (AMD EPYC).", "pydefect, finite-size charge corrections, 18 runs: 2 to 4 s each on 4 vCPUs, summing to 50 s.", "Its runs, timed or not, include those on the perfect crystal, and the semilocal search for the defect's structures."]}}